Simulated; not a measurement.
{"formula": "NbC", "space_group": "Fm-3m", "property": "the optical frequencies, with the atoms that move in each", "method": {"name": "lattice dynamics at Γ, starting from the crystal as relaxed in LDA", "program": "our DFT code", "run_in": "LDA", "as_run": ["Our DFT code calculated the vibrations at Γ by perturbation theory in LDA, for the relaxed crystal."], "in_general": "The harmonic frequencies at the zone centre of the primitive cell are calculated in the ground state's own method and magnetic order, for a metal or an insulator. They leave out the longitudinal shift, anharmonicity and the rest of the zone, so they can't show that a crystal is stable. Against 15 or more crystals' measurements, r²SCAN's and HSE06's highest frequency was typically 2 or 3% off, more if soft. Our DFT code gives the force constants, or VASP the forces on displaced atoms, from which our own scripts take them. The scripts impose the crystal's symmetry and the acoustic sum rule, and find the modes."}, "notes": ["Our DFT code calculated the vibrations at Γ by perturbation theory in LDA, for the relaxed crystal."], "structure": {"cell": {"a": 4.427}, "sites": [["Nb", "4a", 0, 0, 0], ["C", "4b", 0.5, 0.5, 0.5]], "relaxed_in": "LDA", "starting_structure": "a measured one from the Crystallography Open Database"}, "values": {"lowest_optical_vibration_at_Γ_in_cm⁻¹": 551, "highest_vibration_at_Γ_without_the_longitudinal_shift_in_cm⁻¹": 551}, "notes_on_the_results": {"notes": ["Optical vibrations at Γ in cm⁻¹: 551 (×3). Its kinetic energy is 89% C and 11% Nb.", "Each element's frequency in cm⁻¹, if one of its atoms moved in every primitive cell, all in step, with the other atoms held, as a root mean square over sites and directions: Nb 186 and C 518. That leaves out the forces between an atom and its own copies, the nearest 3.1 Å away, so an atom that moved alone could be far faster. The root mean square of all the frequencies at Γ, with the three acoustic ones as zero, is 389 cm⁻¹."]}, "run_times": {"this_calculation": ["Our DFT code, LDA DFPT Γ-point phonons with their ground state (2 atoms, 21×21×21 k-mesh): 47 s on 4 vCPUs (Intel Xeon)."]}}